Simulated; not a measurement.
{"formula": "Sr2CuGaO3S", "space_group": "P4/nmm", "property": "point defect", "of": {"defect": "Mg on Ga's site"}, "method": {"name": "r²SCAN supercell at one k-point, searched from several starting structures in PBEsol, relaxed in VASP, given its energies by single points in our DFT code, corrected for its size, and set against HSE06's band edges", "program": "VASP 6.6.1 for the supercells' structures, with our DFT code for their energies, our DFT code for the band edges and the permittivity, and pydefect 0.10.1 for the correction", "known_error": "Twenty-four acceptors' levels were 0.26 eV from measured ones on average, and mostly too deep; formation energies were 0.5 eV off for Schottky and Frenkel pairs, nearly all in halides, and a like calculation of neutral oxygen vacancies was 0.8 eV off. All those tests but the oxygen vacancies' had VASP's energies for the supercells, and not our DFT code's. The cells weren't relaxed again in our DFT code, which would usually change the energies only slightly."}, "notes": ["Charges from +1 to −1 were calculated, in a supercell of 128 atoms whose images lie 10.9 Å apart. There, at one mean-value k-point, away from Γ, VASP relaxed ten defect structures with PBEsol, and then, with r²SCAN, the best at each charge that the defect held. A relaxation stops, often at its first step in the second functional, once it is predicted to gain under 4 meV more in the first or 8 meV in the second, and that gain is counted. One that runs out of steps may have up to 50 meV left. The size correction (after Kumagai and Oba) uses a static permittivity of 13.2 to 16.0 by axis.", "Only the nearest neighbours are listed, so longer bonds may be left out.", "The remaining notes are on the crystal's structure and ground state.", "r²SCAN puts Cu's and Ag's filled d levels too high, so such a compound's gap is typically 0.8 to 1.5 eV too narrow, and can close."], "caution": "Some of these results are doubtful; see the notes after them.", "structure": {"origin_choice": 2, "cell": {"a": 3.858, "c": 15.749}, "sites": [["Sr", "2c", 0.25, 0.25, 0.1843], ["Sr", "2c", 0.25, 0.25, 0.4133], ["Cu", "2a", 0.75, 0.25, 0], ["Ga", "2c", 0.25, 0.25, 0.6884], ["O", "2c", 0.25, 0.25, 0.5693], ["O", "4f", 0.75, 0.25, 0.2884], ["S", "2c", 0.25, 0.25, 0.9099]], "relaxed_in": "r²SCAN", "starting_structure": "a calculated one from the Materials Project"}, "values": {"host_band_gap_eV": 2.06, "stable_charges": [0, -1], "transition_levels": [{"charges": "0/-1", "above_valence_band_eV": 0.1, "below_conduction_band_eV": 1.96, "kind": "shallow acceptor"}], "formation_energy_with_fermi_level_at_valence_band_top_eV": {"0": 0.63, "-1": 0.73}, "formation_energy_with_fermi_level_in_mid_gap_eV": -0.3, "growth_for_these_energies": {"favours_the_defect": "most", "chemical_potentials_from_elements_at_0_K_eV": {"Mg": -3.54, "Ga": -2.13}, "in_equilibrium_with": ["the phases into which the crystal would decompose, in its place", "solid SrS from the Materials Project", "solid Sr₂Ga₂O₅ from the Materials Project", "solid SrSO₄ from the Materials Project", "solid MgO from the Materials Project", "solid Sr₄Ga₂O₇ (structure by analogy)"]}}, "ground_state": {"method": "r²SCAN", "program": "our DFT code", "energy_above_hull_meV_per_atom": 15, "magnetic_order": "none"}, "notes_on_the_results": {"notes": ["Aligned by the mean electrostatic potential, HSE06's valence-band top lies 0.69 eV below r²SCAN's, and its conduction-band bottom 0.18 eV above r²SCAN's, whose gap is 1.19 eV with the supercell's settings. Unless it is said below, a deep level stays put while those edges move, so its depth changes by that edge's shift.", "The formation energies and levels are from single points in our DFT code with r²SCAN, at the same k-point, on the structures that VASP relaxed: the perfect cell's and the defect's at charges of +1 and −1. The elements' energies are our DFT code's too, as the chemical potentials are. The structures, the spins, the orbitals that decide which states count and the band masses are VASP's. So are r²SCAN's own gap and band edges above.", "The level (0/−1) is shallow: no deeper state of its hole was found by a search that began in PBEsol, and a hydrogen-like model with a calculated band mass of 1.7 free-electron masses binds it by roughly 0.1 eV.", "At a charge of −1, it has 5 O at 1.99 to 2.02 Å, where Ga had 5 O at 1.88 to 1.96 Å.", "These energies put the crystal 15 meV per atom above its competing phases of other formulas, which is within the functional's error, so it is taken as level with them, which narrows the chemical potentials' range or fixes them.", "With the Fermi level at the valence-band top, the formation energy is 3.53 eV at a charge of +1. By these runs that charge is never stable, and in a larger cell the defect may not keep it.", "O₂ is taken as no richer than at 1000 K and 1 bar, and all else is at 0 K. With the Fermi level less than 1.33 eV below the conduction-band bottom its energy is below zero, so it would form until it had pushed the Fermi level back."]}, "run_times": {"this_property": ["Our DFT code, r²SCAN single point (16 atoms, 36 k-points): 10 s on 4 vCPUs (AMD EPYC).", "Our DFT code, HSE06 single point (16 atoms, 98 k-points): 77 s on 16 vCPUs (AMD EPYC).", "Our DFT code, r²SCAN single point with band energies (16 atoms, 98 k-points, bands at 4 k-points): 14 s on 4 vCPUs (AMD EPYC).", "Our DFT code, r²SCAN DFPT Γ-point phonons, permittivity and Born charges with their ground state (16 atoms, 98 k-points, further k-points of its own for the field's response): 64 s on 16 vCPUs (AMD EPYC).", "pydefect, finite-size charge corrections, 10 runs: 2 to 3 s each on 4 vCPUs (AMD EPYC), summing to 26 s.", "Our DFT code, r²SCAN single point, 3 runs (128 atoms, 1 k-point): from 2.6 min (charged cell) to 2.8 min on 4 vCPUs (Intel Xeon), summing to 8.1 min.", "Its runs, timed or not, include those on the perfect crystal, and any on an element, but not those behind its hull of competing phases."]}}